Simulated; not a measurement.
{"formula": "CoPd", "space_group": "Cmcm", "property": "magnetic ground state among collinear orders", "method": {"name": "r²SCAN", "program": "dft", "known_error": "On metals of V to Ni other than oxides and halides in our tests, it told rightly whether a magnet has a net moment or is an antiferromagnet in 82 of 96, made strong magnets' net moments 14% too large on average, and gave moments to 13 of 22 that have no magnetic order. Its competing phases and elements may have used one too. Put on one zero, their energies agreed within 0.13 meV per atom in nine of ten, but about one magnetic run in fifty ended in another state."}, "notes": ["The moments are spins alone, and a site's is that within a sphere whose radius is about 0.4 of its atom's shortest bond.", "Moments that are too large can reverse the polarisation's sign, as they do in iron.", "r²SCAN puts the magnetic metals Cr, Fe and Co too low in energy beside many of their compounds, so one that has been made can seem unstable, most of all where that element is among its competing phases.", "In our tests r²SCAN made most magnetic metals' net moments too large, a few by over half. A weak moment can be several times too large, and even a large one may not be real."], "caution": "Some of these results are doubtful; see the notes after them.", "values": {"magnetic_order": "ferromagnetic", "kind_of_order_is_decided_in_this_method": true, "net_moment_μB_per_formula_unit": 2.39, "magnetisation_T": 1.06, "site_moments_μB": {"Co": 2.2, "Pd": 0.32}, "spin_polarisation_at_fermi_level_percent": -60, "list_of_orders": [{"order": "parallel spins", "energy_meV_per_magnetic_atom": 0}, {"order": "spins opposed in none of the Co–Co pairs at 2.37 Å, none at 2.65 Å, all at 4.38 Å and all at 5.07 Å", "energy_meV_per_magnetic_atom": 62}, {"order": "spins opposed in none of the Co–Co pairs at 2.37 Å, half at 2.65 Å, 1/4 at 4.38 Å and 1/4 at 5.07 Å", "energy_meV_per_magnetic_atom": 102}, {"order": "spins opposed in none of the Co–Co pairs at 2.37 Å, all at 2.65 Å, half at 4.38 Å and half at 5.07 Å", "energy_meV_per_magnetic_atom": 180}, {"order": "spins opposed in all of the Co–Co pairs at 2.37 Å, none at 2.65 Å, none at 4.38 Å and all at 5.07 Å", "energy_meV_per_magnetic_atom": 295}]}, "measured": ["Measured on PdCo (phase not stated): ordered moment 2 μB (for Co, neutron diffraction).", "Measured on CoPd (alloy, Fm-3m): ordered moment 0.35 μB (for Pd, neutron diffuse scattering).", "Measured on CoPd (phase not stated): ordered moment 1.97 μB (for Co, neutron diffraction).", "Measured on CoPd (phase not stated): ordered moment 0.35 μB (for Pd, neutron diffraction).", "Measured on CoPd (phase not stated): saturation moment per atom 1.16 μB.", "Measured on PdCo (Fm-3m): saturation moment per atom 1.16 μB (extrapolated to 0 K and infinite field, magnetic induction)."], "structure": {"cell": {"a": 2.652, "b": 9.784, "c": 4.045}, "sites": [["Co", "4c", 0, 0.0635, 0.25], ["Pd", "4c", 0, 0.3282, 0.25]], "relaxed_in": "r²SCAN", "starting_structure": "a calculated one from the Alexandria database"}, "ground_state": {"method": "r²SCAN", "program": "dft", "energy_above_hull_meV_per_atom": 50}, "notes_on_the_results": {"notes": ["By their coarse meshes of k-points, the list's energies can be several meV off.", "The polarisation is averaged over about 0.1 eV, and is negative since it favours the minority spin.", "This is the lowest state found from 12 collinear starts. The list's distances and energies, per Co, are from rougher runs with fewer k-points, on the structure relaxed from parallel spins. With the two compared states relaxed and with the full k-points, the best other state lies 57 meV per Co higher. The list leaves out further states, from +202 up."]}}